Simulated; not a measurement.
{"formula": "La2TiO5", "space_group": "Pnma", "property": "doping limits", "method": {"name": "r²SCAN supercells of the charged native defects, at one k-point, corrected for their size, and set against HSE06's band edges", "program": "VASP 6.6.1, with our DFT code for the band edges and the permittivity, and pydefect 0.10.1 for the correction", "known_error": "Where two crystals' limits differed by 0.75 eV or more, the one with the lower value had reached the higher measured carrier density in 26 of 26 p-type pairs, mostly against three oxides, and 36 of 47 n-type ones, and in wide gaps the limits can be too hopeful by 0.7 eV or more."}, "notes": ["The limits are from vacancies of La, Ti and O; interstitial La, Ti and O; the antisites O on La, O on Ti, La on O, Ti on O, Ti on La and La on Ti. Of the sites of O, only three were calculated. Net charges are in brackets, with any spin. With its electrons paired, each is taken at its usual charges, or, if it has none, at growing charges of both signs, up to one that is too great for it, and beyond 4 only as far as its ions' full charges lead. Unpaired electrons are tried where one of those states has a level for them. A listed state needn't be the defect's stable one anywhere in the gap, and at a high charge may include carriers that the host traps beside it. The supercell has 96 atoms, and its images lie 11.0 Å apart. There, at one mean-value k-point, away from Γ, VASP relaxed 119 defect structures with PBEsol, and then, with r²SCAN, each defect's best at each charge that it held. A relaxation stops, often at its first step in the second functional, once it is predicted to gain under 4 meV more in the first or 8 meV in the second, and that gain is counted. One that runs out of steps may have up to 50 meV left. The size correction (after Kumagai and Oba) uses a static permittivity of 15 to 72 by axis.", "A limit is the Fermi level at which the first of these native defects costs nothing, and says nothing of whether a dopant dissolves or is shallow.", "Aligned by the mean electrostatic potential, HSE06's valence-band top lies 0.69 eV below r²SCAN's, and its conduction-band bottom 0.60 eV above r²SCAN's, whose gap is 3.84 eV with the supercell's settings. HSE06 can make a gap this wide too narrow, and both limits too hopeful. In our tests the limits were up to 0.7 eV too hopeful in main-group oxides and nitrides, and the gaps fell shortest in salts, while those of titanates and a tantalate were about right. The chemical potentials are bounded by the crystal's competing phases, calculated in our DFT code with r²SCAN at 0 K, and by O₂ at 1000 K and 1 bar, with free energies from CODATA and the NIST-JANAF tables. Any lower form of its own formula is ignored.", "The remaining notes are on the crystal's structure and ground state.", "In a wide-gap oxide of Ti, V, Nb, Ta, Mo or W, the gap in r²SCAN is typically 0 to 15% below the measured edge of absorption, by our tests."], "caution": "Some of these results are doubtful; see the notes after them.", "values": {"host_band_gap_eV": 5.12, "p_type_limit_above_valence_band_eV": 1.68, "n_type_limit_below_conduction_band_eV": 0.29, "growth_for_these_limits": "the best for each doping", "are_only_lower_bounds": true}, "structure": {"cell": {"a": 11.038, "b": 3.929, "c": 11.431}, "sites": [["La", "4c", 0.096, 0.25, 0.2157], ["La", "4c", 0.1364, 0.25, 0.5608], ["Ti", "4c", 0.1935, 0.25, 0.8722], ["O", "4c", 0.0385, 0.25, 0.8299], ["O", "4c", 0.2264, 0.25, 0.0337], ["O", "4c", 0.2618, 0.25, 0.3758], ["O", "4c", 0.2811, 0.25, 0.7298], ["O", "4c", 0.4915, 0.25, 0.102]], "relaxed_in": "r²SCAN", "starting_structure": "a measured one from the Crystallography Open Database"}, "ground_state": {"method": "r²SCAN", "program": "our DFT code", "energy_above_hull_meV_per_atom": 0, "magnetic_order": "none"}, "notes_on_the_results": {"notes": ["p-type limit: 1.68 eV, counted from the valence-band top into the gap. With the Fermi level there, the O vacancy (2+) costs nothing. This is in the growth that favours p-type doping most, with chemical potentials, counted from the elements at 0 K, of −7.56 eV for La, −8.81 eV for Ti and −1.10 eV for O, in equilibrium with O₂ gas at 1000 K and 1 bar and solid La₂O₃ from the Materials Project.", "In that growth, with the Fermi level at the valence-band top, the formation energies, in the order in which the donors would pin it, are −3.37 eV for the O vacancy (2+), −6.01 eV for La on O (5+), −2.90 eV for interstitial La (3+), −3.62 eV for interstitial Ti (4+), −4.90 eV for Ti on O (6+), −2.34 eV for La on O (4+, spin 1/2), −2.45 eV for Ti on O (5+, spin 1/2), −0.62 eV for interstitial Ti (3+, spin 1/2), 0.75 eV for Ti on O (4+), 0.87 eV for interstitial La (2+, spin 1/2), 2.16 eV for La on O (3+), 0.81 eV for Ti on La (+), 3.83 eV for Ti on O (3+, spin 1/2), 4.68 eV for O on La (2+, spin 3/2), 5.91 eV for La on O (2+, spin 1/2), 7.51 eV for Ti on O (2+, spin 1), 5.13 eV for O on Ti (+, spin 1/2), 5.67 eV for O on La (+, spin 1), 10.23 eV for La on O (+) and 11.59 eV for Ti on O (+, spin 1/2). Around the O vacancy (2+), its 2 nearest Ti (at first 2.03 Å away) move about 0.25 Å outwards.", "n-type limit: 0.29 eV, counted from the conduction-band bottom into the gap. With the Fermi level there, interstitial O (2−) costs nothing. By HSE06's edges that is too near the edge to tell whether n-type doping is hindered. This is in the growth that favours n-type doping most, with chemical potentials, counted from the elements at 0 K, of −1.35 eV for La, −0.54 eV for Ti and −5.23 eV for O, in equilibrium with solid La₂O₃ from the Materials Project and solid LaTiO₃ from the Materials Project.", "In that growth, with the Fermi level at the conduction-band bottom, the formation energies, in the order in which the acceptors would pin it, are −0.58 eV for interstitial O (2−), −0.34 eV for the Ti vacancy (4−), −0.33 eV for O on La (5−), −0.23 eV for O on Ti (6−), 0.53 eV for the La vacancy (3−), 0.19 eV for La on Ti (−), 2.81 eV for O on Ti (5−, spin 1/2), 3.14 eV for O on La (4−, spin 1/2), 3.64 eV for Ti on O (4−), 3.13 eV for Ti on O (3−, spin 1/2), 3.29 eV for the Ti vacancy (3−, spin 1/2), 4.96 eV for O on Ti (4−), 3.46 eV for Ti on O (2−), 5.79 eV for O on La (3−), 4.38 eV for the La vacancy (2−, spin 1/2), 7.21 eV for La on O (3−), 7.90 eV for O on Ti (3−, spin 1/2), 2.80 eV for interstitial O (−, spin 1/2), 6.38 eV for La on O (2−, spin 1/2), 3.91 eV for Ti on O (−, spin 1/2), 3.92 eV for La on O (−), 9.65 eV for O on La (2−, spin 1/2), 11.50 eV for O on Ti (2−), 13.32 eV for O on La (−) and 14.79 eV for O on Ti (−, spin 1/2). Where a defect costs more at a greater charge, by these energies it never takes that charge with the Fermi level in the gap. Interstitial O (2−) has 1 Ti at 2.04 Å, 1 O at 2.47 Å and 5 La at 2.62 to 2.67 Å.", "O on La (3+) and O on Ti (2+) are left out, since each doesn't hold that charge here, and takes electrons from the valence band or from distant atoms. Whether a defect holds a charge was tested only in PBEsol or r²SCAN, so a state that is left out might be held with the Fermi level between r²SCAN's band edge and HSE06's. A hole or an electron in a wide orbital that is made of a band's own states is taken to move with that band's edge from r²SCAN to HSE06. The formation energies above include that change, which is 2.40 eV for La on O (3−), 1.20 eV for La on O (2−, spin 1/2), 1.20 eV for Ti on O (4−) and 0.60 eV for Ti on O (3−, spin 1/2).", "A self-trapped electron in the perfect crystal, which isn't counted here, costs nothing with the Fermi level 0.76 eV below the conduction-band bottom, so by this method it pins the Fermi level there first."]}, "run_times": {"this_property": ["Our DFT code, r²SCAN single point (32 atoms, 20 k-points): 21 s on 4 vCPUs (AMD EPYC).", "Our DFT code, HSE06 single point with band energies (32 atoms, 12 k-points, bands at 2 k-points): 4.9 min on 16 vCPUs (AMD EPYC).", "Our DFT code, r²SCAN single point with band energies (32 atoms, 48 k-points, bands at 4 k-points): 12 s on 16 vCPUs (AMD EPYC).", "Our DFT code, r²SCAN DFPT Γ-point phonons, permittivity and Born charges with their ground state (32 atoms, 20 k-points, further k-points of its own for the field's response): 1.9 min on 16 vCPUs (AMD EPYC).", "pydefect, finite-size charge corrections, 170 runs: 2 to 6 s each on 4 vCPUs, summing to 10 min.", "Its runs, timed or not, include those on the perfect crystal, and any on an element, but not those behind its hull of competing phases."]}}